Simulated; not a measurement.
{"formula": "CsI", "space_group": "Pm-3m", "property": "the elastic constants, and the bulk, shear and Young's moduli", "method": {"name": "small strains, starting from the crystal as relaxed in rev-vdW-DF2", "program": "VASP 6.6.1", "run_in": "rev-vdW-DF2", "as_run": ["VASP strained the relaxed crystal, in rev-vdW-DF2."], "in_general": "The cell is strained slightly along each independent direction, its atoms are relaxed, and the elastic constants are read from the stresses, in the ground state's own method and magnetic order. The moduli are Hill's means for a dense polycrystal at 0 K. They say how a perfect crystal gives at first, and nothing of when it yields or breaks. Our DFT code, VASP or ABINIT gives the forces and stresses, and our own scripts fit the constants to them. Outside our DFT code they also relax the atoms, and they correct VASP's stress for its cutoff."}, "notes": ["VASP strained the relaxed crystal, in rev-vdW-DF2."], "values": {"bulk_modulus_in_GPa": 13, "shear_modulus_in_GPa": 9, "Young's_modulus_in_GPa": 21}, "structure": {"cell": {"a": 4.537}, "sites": [["Cs", "1a", 0, 0, 0], ["I", "1b", 0.5, 0.5, 0.5]], "relaxed_in": "rev-vdW-DF2", "starting_structure": "a measured one from the Crystallography Open Database"}, "notes_on_the_results": {"notes": ["Elastic constants in GPa (atoms relaxed under strains of about 1%): C₁₁ = 25.5, C₁₂ = 7.3, C₄₄ = 8.3.", "A polycrystal, by Hill's mean: bulk modulus 13.4 GPa, shear modulus 8.6 GPa, Young's modulus 21.2 GPa, Poisson's ratio 0.24."]}, "run_times": {"this_calculation": ["The learned potential PET-OMat, finite-difference Hessian to precondition DFT's relaxation, 2 runs (2 atoms): 1 s each on 4 vCPUs (AMD EPYC).", "VASP, rev-vdW-DF2 relaxation in a fixed cell for the elastic constants, 2 runs (2 atoms, 256 k-points, 1 step): 22 to 31 s each on 16 vCPUs.", "Together these used 14 vCPU-minutes."]}}